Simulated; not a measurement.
{"formula": "Ce2NiGa10", "space_group": "I4/mmm", "property": "surface energy and work function", "of": {"face": "(1 0 7)", "termination": "Ga, with 2 Ga at 0.29 Å beneath it as cut"}, "method": {"name": "r²SCAN on a slab", "program": "dft", "known_error": "In our r²SCAN tests on four faces of Fe and Ni, work functions were 0.25 to 1.0 eV too low, and Fe's mean surface energy matched measurement; other magnets' are untested."}, "notes": ["The slab was started in the crystal's magnetic order, and no other was tried at the face.", "Its f electrons can settle in other orbitals than the crystal's, which isn't checked directly. In our tests that moved a metal's surface energy by about 0.1 J/m², and made an oxide's far too high.", "The surface stress is rough: in our test on one face of a metal, it went from 0.8 to 1.9 N/m with the mesh and the thickness.", "The moments are sizes, for each element's outermost atoms, however deep those lie. Each is within a sphere whose radius is about 0.4 of its atom's shortest bond, so a change in that bond at the face changes the value by that alone.", "The cut breaks 23.3 Ce–Ga (3.22 to 3.55 Å), 15.1 Ga–Ga (2.41 to 3.06 Å) and 2.3 Ni–Ga (2.51 Å) bonds per nm², for the two new faces together.", "The slab is bare and stoichiometric. A learned potential (PET-OMat) chose its cut and starting positions, from which r²SCAN relaxed it. A reconstruction may have been missed, and no other thickness was tried.", "The remaining notes are on the crystal's structure and ground state.", "r²SCAN leaves the 4f electron of trivalent Ce at the Fermi level, which can make an insulator a metal. A partly filled 4f shell has several states in r²SCAN, and a calculation can end in one that is up to 0.1 eV per atom above the lowest.", "r²SCAN can give a metal moments that are too large, or that the real one lacks, and can choose the wrong order."], "caution": "The crystal's structure or ground state is in some doubt; see the notes after the results.", "structure": {"cell": {"a": 4.317, "c": 25.992}, "sites": [["Ce", "4e", 0, 0, 0.1423], ["Ni", "2a", 0, 0, 0], ["Ga", "4d", 0, 0.5, 0.25], ["Ga", "4e", 0, 0, 0.3035], ["Ga", "4e", 0, 0, 0.3963], ["Ga", "8g", 0, 0.5, 0.0487]], "relaxed_in": "r²SCAN", "starting_structure": "a calculated one from the Materials Project", "slab": {"atoms": 52, "thickness_A": 11.3, "surface_cell": {"a": 4.3, "b": 20.1, "gamma": 83.9}}}, "values": {"surface_energy_J_per_m2": 0.92, "work_function_eV": 4.3, "tensile_surface_stress_averaged_over_directions_N_per_m": 2.0, "outer_atoms_move_out_from_slab_middle_A": {"Ga": -0.49}, "moment_within_spheres_of_topmost_atoms_μB": {"Ce": 1.0}, "their_moment_within_spheres_in_the_crystal_μB": {"Ce": 1.01}}, "ground_state": {"method": "r²SCAN", "program": "dft", "energy_above_hull_meV_per_atom": 0, "magnetic_order": "antiferromagnetic", "kind_of_order_is_decided_in_this_method": false}, "notes_on_the_results": {"notes": ["The remaining notes are on the crystal's structure and ground state.", "The magnetic order is undecided, since the lowest states are too close to rank with confidence.", "A distortion to a lower symmetry strains the crystal by up to 0.5% and shifts atoms by up to 0.02 Å, which is averaged out in the structure that is given."]}, "run_times": {"this_property": ["The learned potential PET-OMat, first guess at the structure, which DFT may not use (26 atoms): 7 s on 4 vCPUs (AMD EPYC).", "The learned potential PET-OMat, screening and relaxations of candidate slabs, 4 runs: from 49 s (at most 96 atoms, 1 face) to 5.3 min (at most 105 atoms, 3 faces) on 16 vCPUs, summing to 11 min.", "r²SCAN relaxation in a fixed cell, 4 runs (spin-polarised, cell with vacuum): from 2.5 min (26 atoms, 45 k-points, 4 steps) to 43 min (52 atoms, 27 k-points, 5 steps) on 16 vCPUs (Intel Xeon), summing to 64 min.", "r²SCAN single point, 2 runs (52 atoms, spin-polarised, cell with vacuum): 21 min (39 k-points) and 31 min (65 k-points) on 32 vCPUs (Intel Xeon).", "r²SCAN single point, 2 runs (26 atoms, spin-polarised): 27 s (468 k-points) and 31 s (520 k-points) on one H100 GPU.", "r²SCAN single point, 2 runs (26 atoms, spin-polarised): 3.1 min (91 k-points, cell with vacuum) and 8.2 min (455 k-points) on 16 vCPUs (Intel Xeon).", "Together these used 51 vCPU-hours and 58 s of an H100.", "These runs were for 3 cuts of its faces together."]}}